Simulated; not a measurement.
{"formula": "ZrSi2", "space_group": "Pnma", "property": "optical response and colour of a metal", "method": {"name": "r²SCAN", "program": "dft", "known_error": "In our tests on 21 metals, its reflectance near 633 nm missed the measured one by 4 percentage points in the median, but by 19 to 28 in copper, TiN and AuAl₂, and in an earlier test by 38 in VN."}, "notes": ["The spectrum is that of independent particles, without local fields or spin–orbit coupling. The free electrons' damping isn't calculated, but taken as 0.1 eV. The transitions between bands are smeared by 0.1 eV, and their lifetimes, which would smooth peaks and dips, are left out.", "A reflectance is a flat surface's at normal incidence, and the colour is that of its mirror reflection in daylight. They and ε are means over polarisations. The film is free-standing and has that mean ε, and the sunlight is AM1.5G. The sphere is far smaller than the wavelength, and a value for a range is a mean over photon energy.", "The lowest plasmon is taken as the first energy at which ε₁ rises through zero with an ε₂ under 2, or under 5 if that zero is sharp. The strongest peak of energy loss can lie far higher. Over 8 eV ε₁ often grazes zero, so the plasmon can be many eV wide, and another zero could have counted. Its energy hasn't been tested against measurement."], "values": {"unscreened_plasma_energy_of_free_electrons_eV": 2.43, "least_unscreened_plasma_energy_over_polarisations_eV": 2.2, "polarisation_of_plasmon_and_onset": "along a", "lowest_plasmon_eV": 18.08, "interband_onset_eV": null, "reflectance_percent": {"450 nm": 51, "550 nm": 52, "633 nm": 53, "650 nm": 53}, "permittivity_at_633_nm": {"ε1": 6.5, "ε2": 24}, "interband_ε2": {"0.5 eV": 52, "0.75 eV": 44, "1 eV": 38, "1.25 eV": 33, "1.5 eV": 29, "2 eV": 23, "3 eV": 19, "5 eV": 14}, "colour_CIELAB": {"L*": 77, "a*": 0, "b*": 1, "C*": 1}, "sunlight_absorbed_by_an_opaque_piece_percent": 45, "daylight_through_a_10_nm_film_percent": 19, "width_of_hyperbolic_range_eV": 0.0, "absorption_of_a_small_sphere_in_water_um2_per_um3": {"400 to 700 nm": 10, "700 to 1350 nm": 3.9}, "mean_interband_ε2_from_800_to_2500_nm": 39}, "structure": {"cell": {"a": 6.112, "b": 3.624, "c": 9.214}, "sites": [["Zr", "4c", 0.1674, 0.25, 0.129], ["Si", "4c", 0.1279, 0.25, 0.4368], ["Si", "4c", 0.167, 0.25, 0.8243]], "relaxed_in": "r²SCAN", "starting_structure": "a calculated one from the Alexandria database"}, "ground_state": {"method": "r²SCAN", "program": "dft", "energy_above_hull_meV_per_atom": 64, "magnetic_order": "none"}, "notes_on_the_results": {"notes": ["The free electrons' plasma energy is 2.43 eV (2.6 along a, 2.5 along b and 2.2 along c). The plasmon is given for light polarised along a, where the crystal conducts best. That polarisation's ε₁ first rises through zero at 0.30 eV, but with an ε₂ of 61 that is too damped to count as a plasmon. The lowest zero that is sharp, or has little loss, is the plasmon at 18.08 eV.", "For light polarised along a, the ε₂ of the transitions between bands is already over 1 at 0.3 eV, the lowest energy that is looked at, so no onset is given. A clear window, in which it stays under 1 just above the plasmon, is looked for only where the plasmon lies under 5 eV.", "The absorption of a small sphere of it in water has no strong, clear peak between 0.5 and 5 eV, but rises to 37 μm² per μm³ by 5 eV. The sphere's plasmon needs ε₁ near −3.5 and a small ε₂.", "From 3.32 eV to 4.32 eV, ε₁ is negative for one polarisation and positive for another. But to count as hyperbolic it has to be larger in size than ε₂ in both, and no such range is 0.05 eV wide. Within that stretch it comes nearest at 3.96 eV, where ε is −2.9 + 16i along a, 7.2 + 18i along b and −1.6 + 16i along c.", "The remaining notes are on the crystal's structure and ground state.", "The crystal lies 64 meV per atom above another structure of this formula, a measured one (COD 1532424) in space group Cmcm."]}, "run_times": {"this_property": ["r²SCAN single point with independent-particle optics (12 atoms, 288 k-points, 81 empty bands): 11 min on 4 vCPUs (AMD EPYC)."]}}